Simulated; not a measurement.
{"formula": "MgAuO2", "space_group": "P-1", "property": "refractive index and optical absorption", "method": {"name": "r²SCAN by independent particles, moved to HSE06's gap, without excitons, local fields, phonons or spin–orbit coupling", "program": "dft", "known_error": "In our tests on 54 crystals with direct gaps over 1.2 eV, it missed the refractive index measured below the gap by 3% on average, while Abbe numbers were about a quarter too high, and absorption near the edge was often only half the measured."}, "notes": ["If p, d or f levels of Au form a band edge, spin–orbit coupling mixes them, which can brighten a weak or forbidden transition, though not one that parity forbids, and can shrink the spread between polarisations.", "The onsets share the error of HSE06's gap. In our one test on a compound with trivalent Cu, Ag or Au, the mixed-valent AgO, HSE06's gap was a few tenths of an eV narrower than the measured one, though it often overstates other metals' gaps between d levels.", "Coordinates of k are in the reciprocal axes of the conventional cell.", "The remaining notes are on the crystal's structure and ground state.", "In our tests on compounds of Rh, Ir, Pd, Pt or Au with oxygen or a halogen, the gap in r²SCAN was typically 30 to 50% narrower than HSE06's, which may itself be too wide."], "caution": "Some of these results are doubtful; see the notes after them.", "structure": {"cell": {"a": 3.846, "b": 5.189, "c": 5.829, "alpha": 110.08, "beta": 108.49, "gamma": 97.76}, "sites": [["Mg", "2i", 0.1993, 0.7689, 0.4955], ["Au", "1a", 0, 0, 0], ["Au", "1e", 0.5, 0.5, 0], ["O", "2i", 0.1258, 0.6521, 0.7833], ["O", "2i", 0.3677, 0.2024, 0.6329]], "relaxed_in": "r²SCAN", "starting_structure": "a calculated one from the Alexandria database"}, "values": {"refractive_index_at_long_wavelengths": 2.35, "electronic_permittivity": 5.5, "refractive_index_at_589_nm": 2.52, "refractive_index_at_589_nm_by_polarisation": {"at 35° from a": 2.19, "at 33° from b": 2.55, "at 33° from c": 2.78}, "birefringence_at_long_wavelengths": 0.394, "birefringence_at_589_nm": 0.595, "abbe_number": null, "onset_of_direct_absorption_at_1_per_μm_eV": 2.35, "onset_above_band_gap_eV": 0.35, "onset_of_direct_absorption_at_10_per_μm_eV": 3.58, "direct_absorption_at_589_nm_per_μm": 0, "efficiency_of_an_ideal_solar_cell_0.5_μm_thick_by_direct_absorption_percent": 12.3}, "ground_state": {"method": "r²SCAN", "program": "dft", "energy_above_hull_meV_per_atom": 84, "magnetic_order": "none"}, "notes_on_the_results": {"notes": ["Every transition is moved up by 0.87 eV, which makes the least direct gap 2.33 eV, as in HSE06. The band gap in HSE06 is 2.00 eV, and without phonons nothing is absorbed between the two.", "The transition across r²SCAN's least direct gap, at a point near k = (0.19, −0.21, 0.29), is weak: its Kane energy 2|p|²/m is 0.56 eV, as a mean over polarisations. The first transition at that point whose mean Kane energy is 1 eV or more lies 1.56 eV higher.", "Some polarisation reaches 1 per μm at 2.33 eV, and at 3.05 eV all of them do, a spread of 0.71 eV. The first polarisation lies at 31° from c and the last at 48° from b, 87° apart.", "Up to 9 eV, the mean ε₂, smoothed by 0.1 eV, has peaks of 6.8 at 4.4 eV and 8.0 at 6.0 eV.", "The mean index rises by 0.1583 from 656 to 486 nm, for an Abbe number of 9.6, which doesn't count, since the crystal absorbs at or near those wavelengths.", "Sunlight (AM1.5G) offers 14.7 mA/cm² above the band gap of 2.00 eV, of which a film 500 nm thick on a mirror, with no reflection at its front, absorbs 8.0 by direct transitions. With only the radiative loss of a perfect absorber with that gap, a film's efficiency would be 12.3%. With so indirect a gap a real film also absorbs with a phonon's help, as silicon does, and could be far more efficient.", "Spin–orbit coupling, which is left out, narrows the least direct gap by 0.05 eV, and may move the onsets by as much.", "In hindsight, the test on AgO probably shows no error of HSE06's.", "The remaining notes are on the crystal's structure and ground state.", "Another structure of this formula, one from the Materials Project in space group Cmmm, lies 18 meV per atom below the crystal."]}, "run_times": {"this_property": ["HSE06 single point with band energies (8 atoms, 175 k-points, bands at 7 k-points): 23 s on 16 vCPUs (AMD EPYC).", "r²SCAN single point with independent-particle optics (8 atoms, 200 k-points, 64 bands, k·p interpolation between the k-points): 43 s on 4 vCPUs (AMD EPYC).", "r²SCAN single point with independent-particle optics (8 atoms, 200 k-points, 1 k-point for the optics, 11 empty bands): 17 s on 4 vCPUs (AMD EPYC).", "Together these used 10 vCPU-minutes."]}}